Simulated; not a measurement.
{"series": "Ions by the loss of cod from MCl2(cod), in the gas", "what_changes": "the central atom, M", "about": "These values are gathered from the members' own records, and the series may have further members that aren't given here. A pair of members is compared in the methods that have both. The methods disagree on it if two put it in opposite orders, each by more than any stated margin, and it's otherwise too close to tell if one is within that margin. Signs are counted likewise. A percentage is null where the mean size is within the margin. Agreement between methods doesn't show that they're right.", "quantities": [{"quantity": "the threshold at 0 K of dissociative ionisation, in eV", "methods_and_checks": ["A threshold is the least energy that an electron has to bring for the parts at rest, with no barrier or resonance calculated, and a negative one means that the step gives out energy. Single points in PySCF, in a triple-zeta basis with diffuse functions (quadruple zeta for CCSD(T)), on ωB97X-D3(BJ) structures, with a shared spin–orbit shift and, unless the value is vertical, zero-point energy. A member may never have been made. Each ion has the lowest form that any start reached. Other isomers weren't searched for, and may lie lower. The check that follows covers only the members that are marked as within it. On 16 measured thresholds of dissociative ionisation (of halomethanes, three hydrides and three carbonyls), ωB97M-V is off by a mean of 0.25 eV (2.1%), which passes the limit of 3% that was set beforehand, as do its trends."], "members": [{"member": "e⁻ + NiCl2(cod) → NiCl2⁺ + cod + 2 e⁻", "note": "The methods disagree on the spin of NiCl2⁺: in CCSD(T) the quartet, at the neutral's structure, is 0.12 eV below the relaxed doublet that is given, in electronic energy. The methods disagree on the spin of NiCl2⁺: the quartet is lower in PBE0-D3(BJ) and r²SCAN-D4, by up to 0.57 eV. The relaxed NiCl2⁺ is taken as the doublet in every method. In ωB97M-V, NiCl2⁺ is a mixture of spins (⟨S²⟩ is 1.50, against 0.75 for a pure doublet), and no energy is corrected for that.", "ωB97M-V": 12.65, "PBE0-D3(BJ)": 12.52, "r²SCAN-D4": 12.68, "B2GP-PLYP-D3(BJ)": 12.73}, {"member": "e⁻ + PdCl2(cod) → PdCl2⁺ + cod + 2 e⁻", "ωB97M-V": 13.27, "PBE0-D3(BJ)": 13.04, "r²SCAN-D4": 12.94, "B2GP-PLYP-D3(BJ)": 13.8}, {"member": "e⁻ + PtCl2(cod) → PtCl2⁺ + cod + 2 e⁻", "ωB97M-V": 13.89, "PBE0-D3(BJ)": 13.82, "r²SCAN-D4": 13.82, "B2GP-PLYP-D3(BJ)": 14.19}], "agreement": {"margin": 0.05, "all methods": {"on_each_member's_sign": {"agree": 3, "disagree": 0}, "on_each_pair's_order": {"agree": 3, "disagree": 0}}, "PBE0-D3(BJ) against ωB97M-V": {"on_each_member's_sign": {"agree": 3, "disagree": 0}, "on_each_pair's_order": {"agree": 3, "disagree": 0}, "mean_difference": -0.143, "mean_absolute_difference_as_percent_of_the_mean_size": 1.1, "mean_absolute_difference_in_changes_between_members_as_percent_of_their_mean_size": 12.9}, "r²SCAN-D4 against ωB97M-V": {"on_each_member's_sign": {"agree": 3, "disagree": 0}, "on_each_pair's_order": {"agree": 3, "disagree": 0}, "mean_difference": -0.123, "mean_absolute_difference_as_percent_of_the_mean_size": 1.1, "mean_absolute_difference_in_changes_between_members_as_percent_of_their_mean_size": 29.0}, "B2GP-PLYP-D3(BJ) against ωB97M-V": {"on_each_member's_sign": {"agree": 3, "disagree": 0}, "on_each_pair's_order": {"agree": 3, "disagree": 0}, "mean_difference": 0.303, "mean_absolute_difference_as_percent_of_the_mean_size": 2.3, "mean_absolute_difference_in_changes_between_members_as_percent_of_their_mean_size": 36.3}}}, {"quantity": "the threshold at 0 K of dissociative attachment, with the electron on what remains, in eV", "methods_and_checks": ["A threshold is the least energy that an electron has to bring for the parts at rest, with no barrier or resonance calculated, and a negative one means that the step gives out energy. Single points in PySCF, in a triple-zeta basis with diffuse functions (quadruple zeta for CCSD(T)), on ωB97X-D3(BJ) structures, with a shared spin–orbit shift and, unless the value is vertical, zero-point energy. A member may never have been made. Each ion has the lowest form that any start reached. Other isomers weren't searched for, and may lie lower. Thresholds of attachment aren't checked against measurements."], "members": [{"member": "e⁻ + NiCl2(cod) → NiCl2⁻ + cod", "ωB97M-V": -1.69, "PBE0-D3(BJ)": -1.57, "r²SCAN-D4": -1.3, "B2GP-PLYP-D3(BJ)": -2.13}, {"member": "e⁻ + PdCl2(cod) → PdCl2⁻ + cod", "note": "ωB97M-V lies 0.36 eV outside the other functionals' range for this value, so the main value is unsure. In smaller compounds of transition metals where it did so, CCSD(T) usually lay towards the others.", "ωB97M-V": -1.58, "PBE0-D3(BJ)": -1.22, "r²SCAN-D4": -0.77, "B2GP-PLYP-D3(BJ)": -1.01}, {"member": "e⁻ + PtCl2(cod) → PtCl2⁻ + cod", "note": "ωB97M-V lies 0.31 eV outside the other functionals' range for this value, so the main value is unsure. In smaller compounds of transition metals where it did so, CCSD(T) usually lay towards the others.", "ωB97M-V": -0.29, "PBE0-D3(BJ)": 0.02, "r²SCAN-D4": 0.15, "B2GP-PLYP-D3(BJ)": 0.2}], "agreement": {"margin": 0.05, "all methods": {"on_each_member's_sign": {"agree": 2, "disagree": 1}, "on_each_pair's_order": {"agree": 3, "disagree": 0}}, "PBE0-D3(BJ) against ωB97M-V": {"on_each_member's_sign": {"agree": 2, "disagree": 0, "too_close_to_tell": 1}, "on_each_pair's_order": {"agree": 3, "disagree": 0}, "mean_difference": 0.263, "mean_absolute_difference_as_percent_of_the_mean_size": 22.2, "mean_absolute_difference_in_changes_between_members_as_percent_of_their_mean_size": 17.1}, "r²SCAN-D4 against ωB97M-V": {"on_each_member's_sign": {"agree": 2, "disagree": 1}, "on_each_pair's_order": {"agree": 3, "disagree": 0}, "mean_difference": 0.547, "mean_absolute_difference_as_percent_of_the_mean_size": 46.1, "mean_absolute_difference_in_changes_between_members_as_percent_of_their_mean_size": 30.0}, "B2GP-PLYP-D3(BJ) against ωB97M-V": {"on_each_member's_sign": {"agree": 2, "disagree": 1}, "on_each_pair's_order": {"agree": 3, "disagree": 0}, "mean_difference": 0.207, "mean_absolute_difference_as_percent_of_the_mean_size": 42.1, "mean_absolute_difference_in_changes_between_members_as_percent_of_their_mean_size": 72.1}}}]}